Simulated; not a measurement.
{"formula": "Ni12AlSb3", "space_group": "P4/mmm", "property": "electric field gradients and quadrupole couplings", "method": {"name": "r²SCAN", "program": "our DFT code", "known_error": "In our tests on 74 crystals, 83 quadrupole couplings of various elements lay typically 10% from the measured ones, and within 25% four times in five, though small ones can be far off."}, "notes": ["The gradients are for atoms at rest. Vzz is the tensor's principal value of largest size. A coupling is the size of eQVzz/h, for the isotope's tabulated quadrupole moment Q (Stone, IAEA, INDC(NDS)-0833, 2021). A site's number counts its element's sites in the structure's order.", "Spin–orbit coupling is left out, which can move the gradients at and beside Sb. In our tests it moved some heavy elements' by next to nothing, and Bi's in Bi₂Se₃ by over half."], "caution": "Some of these results are doubtful; see the notes after them.", "values": {"sites": {"Ni1": {"Vzz_1e21_V_per_m2": -4.0, "asymmetry": 0.0, "isotope": "61Ni", "quadrupole_coupling_size_MHz": 15.7, "highest_NQR_line_MHz": 7.83}, "Ni2": {"Vzz_1e21_V_per_m2": -5.37, "asymmetry": 0.0, "isotope": "61Ni", "quadrupole_coupling_size_MHz": 21.0, "highest_NQR_line_MHz": 10.5}, "Ni3": {"Vzz_1e21_V_per_m2": -5.42, "asymmetry": 0.0, "isotope": "61Ni", "quadrupole_coupling_size_MHz": 21.2, "highest_NQR_line_MHz": 10.6}, "Ni4": {"Vzz_1e21_V_per_m2": -4.47, "asymmetry": 0.12, "isotope": "61Ni", "quadrupole_coupling_size_MHz": 17.5, "highest_NQR_line_MHz": 8.78}, "Ni5": {"Vzz_1e21_V_per_m2": -5.55, "asymmetry": 0.09, "isotope": "61Ni", "quadrupole_coupling_size_MHz": 21.7, "highest_NQR_line_MHz": 10.9}, "Al": {"Vzz_1e21_V_per_m2": -0.06, "asymmetry": 0.0, "isotope": "27Al", "quadrupole_coupling_size_MHz": 0.221, "highest_NQR_line_MHz": 0.066}, "Sb1": {"Vzz_1e21_V_per_m2": 0.57, "asymmetry": 0.0, "Vzz_axis": "along c", "isotope": "121Sb", "quadrupole_coupling_size_MHz": 7.48, "highest_NQR_line_MHz": 2.24}, "Sb2": {"Vzz_1e21_V_per_m2": 2.43, "asymmetry": 0.0, "Vzz_axis": "along c", "isotope": "121Sb", "quadrupole_coupling_size_MHz": 32.0, "highest_NQR_line_MHz": 9.59}}}, "structure": {"cell": {"a": 3.661, "c": 14.506}, "sites": [["Ni", "1a", 0, 0, 0], ["Ni", "1b", 0, 0, 0.5], ["Ni", "2g", 0, 0, 0.2471], ["Ni", "4i", 0, 0.5, 0.117], ["Ni", "4i", 0, 0.5, 0.3724], ["Al", "1c", 0.5, 0.5, 0], ["Sb", "1d", 0.5, 0.5, 0.5], ["Sb", "2h", 0.5, 0.5, 0.242]], "relaxed_in": "r²SCAN", "starting_structure": "a calculated one from the Alexandria database"}, "ground_state": {"method": "r²SCAN", "program": "our DFT code", "energy_above_hull_meV_per_atom": 24, "magnetic_order": "none"}, "notes_on_the_results": {"notes": ["At Sb1, a coarser mesh of k-points changes the gradient by 10%.", "By Löwdin's projections, Sb1's p orbital along the axis of Vzz holds 1.20 electrons, and the two across it 1.20 each on average; Sb2's p orbital along the axis of Vzz holds 1.17 electrons, and the two across it 1.20 each on average. These counts move charge from anions to cations, so they compare only between sites with like neighbours, and to about 0.03 electron. In our tests an imbalance of under 0.2 electron followed the gradient poorly.", "The gradient at Ni1, Ni2, Ni3, Ni4 and Ni5 is less sure than the known error says. In our repeats of gradients over 0.3 × 10²¹ V/m² that passed our other checks, our DFT code's and VASP's sizes differed by over a quarter at 17 of 48 sites of Ni and 12 of 44 of Ir, against 4% of all others.", "At Ni1, Ni2, Ni3, Ni4, Ni5 and Al, a coarser mesh of k-points may change the gradient by up to a quarter, or by 0.04 × 10²¹ V/m² where it is small."]}, "run_times": {"this_property": ["Our DFT code, r²SCAN single point with electric field gradients (16 atoms, 972 k-points): 33 s on 16 vCPUs (AMD EPYC).", "Our DFT code, r²SCAN single point with electric field gradients (16 atoms, 484 k-points): 59 s on 4 vCPUs (AMD EPYC).", "Our DFT code, r²SCAN single point (16 atoms, 1,176 k-points): 47 s on 16 vCPUs (AMD EPYC).", "Together these used 25 vCPU-minutes."]}}